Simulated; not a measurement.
{"formula": "Sr5As3H", "space_group": "P6_3/mcm", "property": "phonon spectrum", "method": {"name": "harmonic phonons by finite displacements in r²SCAN+rVV10", "program": "Our DFT code for the forces and phonopy 4.13 for the interpolation, with our own scripts for the force constants and sums", "known_error": "In our tests of r²SCAN, 11 of 136 crystals with a measured structure had an imaginary mode, and in 7 crystals whose lowest mode was at 20i to 73i cm⁻¹, VASP's lay within 9 cm⁻¹ of it."}, "notes": ["The LO–TO splitting is from Born charges and ε∞ found by perturbation theory in our DFT code with r²SCAN.", "The optical frequencies at Γ are without the shift of the longitudinal modes.", "The zone's boundary is listed only where a wave doubles the cell.", "A negative frequency is an imaginary one.", "Wavevectors q are in the reciprocal axes of the conventional cell."], "caution": "Some of these results are doubtful; see the notes after them.", "values": {"has_imaginary_modes": null, "highest_frequency_cm-1": 666, "optical_frequencies_at_gamma_cm-1": [11, 11, 38, 59, 59, 76, 76, 88, 88, 92, 92, 92, 94, 94, 94, 100, 101, 104, 104, 111, 111, 113, 122, 122, 130, 130, 132, 133, 140, 144, 145, 145, 147, 148, 148, 149, 149, 160, 172, 175, 175, 178, 179, 187, 187, 418, 604, 604, 625, 625, 636], "highest_longitudinal_frequency_at_gamma_cm-1": 663, "frequencies_at_zone_boundary_cm-1": {"M": [10, 43, 45, 49, 51, 58, 60, 62, 65, 65, 84, 87, 87, 88, 96, 96, 98, 99, 100, 101, 103, 104, 107, 110, 110, 118, 121, 122, 123, 123, 124, 125, 134, 145, 150, 150, 154, 154, 162, 165, 168, 169, 173, 173, 182, 187, 195, 201, 416, 605, 607, 622, 633, 666], "L": [47, 47, 49, 49, 50, 50, 75, 75, 78, 78, 88, 88, 93, 93, 96, 96, 99, 99, 102, 102, 107, 107, 109, 109, 112, 112, 116, 116, 121, 121, 133, 133, 142, 142, 149, 149, 154, 154, 159, 159, 161, 161, 166, 166, 182, 182, 188, 188, 546, 546, 618, 618, 622, 622], "A": [54, 54, 54, 54, 54, 54, 54, 54, 66, 66, 84, 84, 84, 84, 101, 101, 102, 102, 102, 102, 112, 112, 112, 112, 116, 116, 116, 116, 133, 133, 140, 140, 140, 140, 150, 150, 150, 150, 154, 154, 165, 165, 170, 170, 180, 180, 180, 180, 565, 565, 616, 616, 616, 616]}, "dispersion_cm-1": {"(ζ, 0, 0)": {"ζ = 0": [0, 0, 0, 11, 11, 38, 59, 59, 76, 76, 88, 88, 92, 92, 92, 94, 94, 94, 100, 101, 104, 104, 111, 112, 113, 122, 122, 130, 132, 133, 140, 141, 144, 145, 145, 147, 148, 148, 149, 153, 160, 172, 175, 178, 179, 187, 187, 211, 418, 604, 604, 625, 636, 663], "ζ = 1/8*": [-7, 17, 17, 20, 26, 39, 58, 59, 75, 76, 84, 87, 93, 93, 94, 94, 94, 95, 95, 100, 104, 110, 110, 112, 113, 122, 122, 129, 130, 131, 133, 143, 143, 145, 145, 146, 150, 151, 152, 156, 162, 172, 174, 178, 179, 187, 187, 210, 418, 604, 604, 626, 634, 663], "ζ = 1/4*": [-2, 28, 32, 32, 40, 52, 56, 59, 73, 77, 78, 82, 89, 92, 94, 95, 95, 97, 98, 100, 105, 105, 111, 112, 116, 122, 123, 123, 127, 127, 130, 133, 139, 145, 147, 147, 152, 154, 156, 161, 166, 172, 172, 175, 181, 187, 189, 207, 417, 604, 605, 628, 630, 665], "ζ = 1/2": [10, 43, 45, 49, 51, 58, 60, 62, 65, 65, 84, 87, 87, 88, 96, 96, 98, 99, 100, 101, 103, 104, 107, 110, 110, 118, 121, 122, 123, 123, 124, 125, 134, 145, 150, 150, 154, 154, 162, 165, 168, 169, 173, 173, 182, 187, 195, 201, 416, 605, 607, 622, 633, 666]}, "(ζ, ζ, 0)": {"ζ = 0": [0, 0, 0, 11, 11, 38, 59, 59, 76, 76, 88, 88, 92, 92, 92, 94, 94, 94, 100, 101, 104, 104, 111, 112, 113, 122, 122, 130, 132, 133, 140, 141, 144, 145, 145, 147, 148, 148, 149, 153, 160, 172, 175, 178, 179, 187, 187, 211, 418, 604, 604, 625, 636, 663], "ζ = 1/12*": [-7, 19, 19, 22, 30, 39, 58, 59, 75, 76, 83, 87, 92, 93, 94, 94, 94, 96, 96, 99, 105, 109, 111, 112, 112, 122, 122, 128, 130, 131, 131, 141, 142, 145, 146, 147, 150, 152, 152, 157, 163, 172, 174, 178, 180, 187, 188, 210, 418, 604, 604, 627, 633, 663], "ζ = 1/3*": [14, 47, 47, 53, 53, 60, 60, 61, 64, 64, 73, 85, 86, 86, 93, 98, 102, 102, 105, 105, 105, 108, 108, 111, 113, 113, 117, 121, 122, 122, 124, 124, 124, 146, 146, 147, 159, 163, 163, 163, 168, 168, 170, 180, 180, 185, 197, 197, 416, 606, 606, 620, 651, 651], "ζ = 1/2": [10, 43, 45, 49, 51, 58, 60, 62, 65, 65, 84, 87, 87, 88, 96, 96, 98, 99, 100, 101, 103, 104, 107, 110, 110, 118, 121, 122, 123, 123, 124, 125, 134, 145, 150, 150, 154, 154, 162, 165, 168, 169, 173, 173, 182, 187, 195, 201, 416, 605, 607, 622, 633, 666]}, "(0, 0, ζ)": {"ζ = 0": [0, 0, 0, 11, 11, 59, 59, 65, 76, 76, 88, 88, 92, 92, 92, 94, 94, 94, 100, 101, 104, 104, 111, 111, 122, 122, 130, 130, 132, 133, 140, 144, 145, 145, 145, 147, 148, 148, 149, 149, 160, 172, 175, 175, 178, 179, 187, 187, 466, 604, 604, 625, 625, 636], "ζ = 1/4*": [27, 27, 33, 33, 38, 61, 61, 72, 72, 78, 85, 86, 86, 88, 88, 92, 92, 103, 104, 108, 108, 108, 112, 112, 116, 116, 125, 127, 132, 134, 134, 142, 144, 144, 149, 149, 150, 150, 150, 153, 160, 171, 175, 175, 176, 176, 184, 184, 499, 608, 608, 617, 622, 622], "ζ = 1/2": [54, 54, 54, 54, 54, 54, 54, 54, 66, 66, 84, 84, 84, 84, 101, 101, 102, 102, 102, 102, 112, 112, 112, 112, 116, 116, 116, 116, 133, 133, 140, 140, 140, 140, 150, 150, 150, 150, 154, 154, 165, 165, 170, 170, 180, 180, 180, 180, 565, 565, 616, 616, 616, 616]}}, "density_of_states": {"bin_width_cm-1": 40, "percent_of_modes": [3, 16, 31, 22, 16, 0, 0, 0, 0, 0, 0, 0, 0, 1, 1, 7, 1], "percent_imaginary": "<0.1"}, "mean_frequency_cm-1": null, "zero_point_energy_meV_per_atom": null, "vibrational_entropy_J_per_K_mol_atoms": null, "isochoric_heat_capacity_J_per_K_mol_atoms": null}, "structure": {"cell": {"a": 8.932, "c": 7.053}, "sites": [["Sr", "4d", "1/3", "2/3", 0], ["Sr", "6g", 0.249, 0, 0.25], ["As", "6g", 0.6083, 0, 0.25], ["H", "2b", 0, 0, 0]], "relaxed_in": "r²SCAN+rVV10", "starting_structure": "a measured one from the Crystallography Open Database"}, "ground_state": {"method": "r²SCAN+rVV10", "program": "our DFT code", "energy_above_hull_meV_per_atom": 0, "magnetic_order": "none"}, "notes_on_the_results": {"notes": ["The force constants are from frozen waves at 4 distinct wavevectors, on a superlattice that is at least 14 Å across. One more wave was calculated, where the interpolation was imaginary.", "It isn't settled whether any mode is imaginary. The lowest calculated mode is 6i cm⁻¹ at q = (1/6, 0, 0). That mode's stiffness is within the calculation's noise of zero. It has 85% of its kinetic energy on Sr and 15% on As, and moves the atoms mostly along c. Sr moves furthest.", "The sums over the modes don't count as values, since they need every mode to be real, which is in doubt. With every imaginary mode taken as a real one of the same size, the sums over the zone give a mean frequency of 168 cm⁻¹, a zero-point energy of 31.3 meV per atom, and at 298 K an entropy of 38.2 and a heat capacity of 23.0 J/(K·mol of atoms). The lowest gap in the spectrum runs from 211 to 416 cm⁻¹.", "The dispersion's lines are in the reciprocal axes of the conventional cell, and run from Γ up to the wave that doubles the primitive cell. A point with * is interpolated, which is least sure for the lowest branches, and can make a real mode imaginary. At ζ = 0 the longitudinal modes have their shift for that direction. A mode with * that lies below the lowest calculated one may be the interpolation's own error. Here the interpolation may well make the lowest modes too soft.", "The remaining notes are on the crystal's structure and ground state.", "At its size, the gap in r²SCAN+rVV10 is typically 20 to 40% too narrow, by our tests, and can be under half the real one."]}, "run_times": {"this_property": ["Our DFT code, r²SCAN+rVV10 single point, 2 runs (18 atoms): 25 s (72 k-points) and 29 s (108 k-points) on 4 vCPUs (AMD EPYC).", "Our DFT code, r²SCAN+rVV10 single point, 38 runs: from 18 s (18 atoms, 72 k-points) to 4.5 min (108 atoms, 18 k-points) on 16 vCPUs (AMD EPYC), summing to 54 min.", "Our DFT code, r²SCAN DFPT permittivity and Born charges with their ground state (18 atoms, 80 k-points, further k-points of its own for the field's response): 72 s on 16 vCPUs (AMD EPYC).", "phonopy, phonon spectrum and thermal properties from given force constants (18 atoms): 3 s on 4 vCPUs (AMD EPYC).", "phonopy, phonon density of states from given force constants (18 atoms): 2 s on 4 vCPUs (AMD EPYC).", "phonopy, phonon dispersion from given force constants (18 atoms): 2 s on 4 vCPUs (AMD EPYC).", "Together these used 15 vCPU-hours."]}}